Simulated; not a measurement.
{"formula": "Rb2ZrF6", "space_group": "P-3m1", "property": "the optical frequencies, with the atoms that move in each", "method": {"name": "lattice dynamics at Γ, starting from the crystal as relaxed in LAK", "program": "VASP 6.6.1", "run_in": "LAK", "as_run": ["VASP calculated the vibrations at Γ from displacements in LAK, for the relaxed crystal."], "in_general": "The harmonic frequencies at the zone centre of the primitive cell are calculated in the ground state's own method and magnetic order, for a metal or an insulator. They leave out the longitudinal shift, anharmonicity and the rest of the zone, so they can't show that a crystal is stable. Against 15 or more crystals' measurements, r²SCAN's and HSE06's highest frequency was typically 2 or 3% off, more if soft. Our DFT code gives the force constants, or VASP the forces on displaced atoms, from which our own scripts take them. The scripts impose the crystal's symmetry and the acoustic sum rule, and find the modes."}, "notes": ["VASP calculated the vibrations at Γ from displacements in LAK, for the relaxed crystal."], "structure": {"cell": {"a": 6.082, "c": 4.715}, "sites": [["Rb", "2d", "1/3", "2/3", 0.301], ["Zr", "1a", 0, 0, 0], ["F", "6i", 0.1613, 0.8387, 0.7657]], "relaxed_in": "LAK", "starting_structure": "a measured one from the Crystallography Open Database"}, "values": {"lowest_optical_vibration_at_Γ_in_cm⁻¹": 45, "highest_vibration_at_Γ_without_the_longitudinal_shift_in_cm⁻¹": 574}, "notes_on_the_results": {"notes": ["Optical vibrations at Γ in cm⁻¹, each with the element that has the largest share of its kinetic energy: 45 (100% F), 77 (×2, 88% F), 83 (100% Rb), 95 (×2, 88% Rb), 99 (54% Rb), 100 (×2, 53% Rb), 146 (×2, 100% F), 150 (100% F), 161 (63% F), 215 (×2, 62% F), 229 (×2, 100% F), 248 (100% F), 460 (×2, 100% F), 487 (78% F), 495 (×2, 71% F), 574 (100% F). In a polar crystal these are the transverse frequencies.", "Each element's frequency in cm⁻¹, if one of its atoms moved in every primitive cell, all in step, with the other atoms held, as a root mean square over sites and directions: Rb 84, Zr 283 and F 300. The root mean square of all the frequencies at Γ, with the three acoustic ones as zero, is 265 cm⁻¹."]}, "run_times": {"this_calculation": ["VASP, LAK forces in one displaced cell for Γ phonons, 8 runs (9 atoms, 80 k-points): 88 s to 5.5 min each on 16 vCPUs (AMD EPYC), summing to 25 min."]}}